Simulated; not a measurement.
{"formula": "TbTaO4", "space_group": "C2/c", "property": "phonon spectrum", "method": {"name": "harmonic phonons by finite displacements in r²SCAN", "program": "Our DFT code for the forces and phonopy 4.13 for the interpolation, with our own scripts for the force constants and sums", "known_error": "In our tests of r²SCAN on insulators without moments, the highest optical frequency at Γ, without any longitudinal shift, was typically 1.3% from the measured one (91 crystals) and the entropy at 298 K 1.2% (62), with nine in ten within about 6 and 4%, but one soft polar mode was 30% too low."}, "notes": ["The force constants are from frozen waves at 6 distinct wavevectors, on a superlattice that is at least 10 Å across.", "The LO–TO splitting is from Born charges and ε∞ found by perturbation theory in our DFT code with r²SCAN.", "The optical frequencies at Γ are without the shift of the longitudinal modes.", "The sums over the modes are given whether or not the crystal survives to each temperature, and leave out anharmonicity and thermal expansion.", "The sums also lack the part of the 4f electrons that are held in the core.", "An instability between the calculated wavevectors could be missed, as could a weak one to a uniform strain.", "The Debye temperature is that of a Debye spectrum with the same mean frequency, and can lie far from the usual one, which rests on the sound waves.", "The dispersion's lines are in the reciprocal axes of the conventional cell, and run from Γ up to the wave that doubles the primitive cell. A point with * is interpolated, which is least sure for the lowest branches, and can make a real mode imaginary. At ζ = 0 the longitudinal modes have their shift for that direction.", "Wavevectors q are in the reciprocal axes of the conventional cell. After ≡ comes the shortest equivalent one.", "Our tests of these vibrations against measurement had no crystal with a partly filled 4f shell in the core.", "The values leave out spin–orbit coupling.", "The remaining notes are on the crystal's structure and ground state.", "Tb is calculated as trivalent, with its 4f electrons held in the core, so their moment and levels are left out. Its PAW file is pslibrary's, regenerated with an added f projector that was set by agreement with VASP.", "Tb's filled 4f level can really lie above the anions' bands, and narrow the gap greatly.", "The gap in r²SCAN is usually too narrow, unless a real 4f level lies inside it.", "The ground state's values with spin–orbit coupling are our DFT code's without it, plus the changes that VASP finds in r²SCAN, since our DFT code can't add it with our PAW files that hold 4f electrons in the core."], "values": {"has_imaginary_modes": false, "highest_frequency_cm-1": 838, "optical_frequencies_at_gamma_cm-1": [108, 109, 129, 138, 158, 167, 170, 174, 181, 191, 193, 239, 258, 288, 327, 328, 344, 346, 371, 394, 423, 439, 448, 482, 546, 550, 642, 662, 662, 668, 704, 802, 821], "highest_longitudinal_frequency_at_gamma_cm-1": 834, "frequencies_at_zone_boundary_cm-1": {"q = (1, 0, 0) ≡ (0, 1, 0)": [65, 69, 88, 96, 98, 133, 133, 138, 151, 151, 151, 179, 198, 204, 250, 269, 281, 299, 316, 346, 407, 420, 422, 432, 439, 448, 495, 522, 554, 664, 666, 699, 701, 714, 825, 832], "q = (1/2, 1/2, 1/2)": [72, 94, 94, 113, 123, 129, 145, 151, 158, 167, 174, 174, 230, 244, 256, 278, 315, 325, 330, 348, 368, 380, 393, 438, 455, 467, 481, 494, 604, 612, 659, 661, 684, 799, 799, 838], "q = (1/2, 1/2, 0)": [73, 86, 105, 106, 115, 135, 140, 146, 154, 174, 177, 186, 201, 225, 231, 277, 284, 313, 327, 347, 381, 382, 422, 425, 449, 458, 480, 498, 617, 642, 643, 648, 721, 761, 817, 821], "q = (1, 0, 1/2)": [86, 86, 102, 102, 118, 118, 126, 126, 177, 177, 200, 200, 232, 232, 253, 253, 336, 336, 359, 359, 363, 363, 418, 418, 467, 467, 482, 482, 609, 609, 650, 650, 732, 732, 820, 820], "q = (0, 0, 1/2)": [86, 86, 101, 101, 119, 119, 126, 126, 178, 178, 197, 197, 244, 244, 297, 297, 323, 323, 336, 336, 370, 370, 394, 394, 459, 459, 486, 486, 609, 609, 656, 656, 735, 735, 815, 815]}, "dispersion_cm-1": {"(ζ, 0, 0)": {"ζ = 0": [0, 0, 0, 108, 109, 129, 138, 159, 167, 170, 181, 191, 193, 225, 239, 258, 288, 327, 328, 346, 371, 384, 400, 423, 439, 447, 482, 546, 612, 642, 662, 668, 704, 768, 802, 821], "ζ = 1/2*": [72, 75, 108, 110, 126, 132, 137, 144, 156, 166, 184, 186, 201, 231, 231, 257, 284, 315, 330, 357, 362, 419, 423, 423, 425, 463, 477, 496, 618, 637, 644, 652, 732, 750, 817, 821], "ζ = 1": [65, 69, 88, 96, 98, 133, 133, 138, 151, 151, 151, 179, 198, 204, 250, 269, 281, 299, 316, 346, 407, 420, 422, 432, 439, 448, 495, 522, 554, 664, 666, 699, 701, 714, 825, 832]}, "(0, ζ, 0)": {"ζ = 0": [0, 0, 0, 108, 109, 129, 141, 158, 167, 170, 174, 181, 191, 193, 239, 282, 327, 328, 332, 344, 346, 371, 394, 423, 447, 482, 500, 550, 554, 662, 662, 668, 704, 734, 821, 834], "ζ = 1/2*": [39, 43, 71, 102, 111, 116, 138, 145, 156, 161, 173, 177, 195, 202, 242, 280, 300, 314, 318, 340, 380, 395, 411, 423, 447, 470, 498, 538, 552, 663, 664, 681, 703, 727, 823, 833], "ζ = 1": [65, 69, 88, 96, 98, 133, 133, 138, 151, 151, 151, 179, 198, 204, 250, 269, 281, 299, 316, 346, 407, 420, 422, 432, 439, 448, 495, 522, 554, 664, 666, 699, 701, 714, 825, 832]}, "(0, 0, ζ)": {"ζ = 0": [0, 0, 0, 108, 109, 129, 138, 161, 170, 172, 181, 189, 191, 238, 239, 258, 288, 327, 328, 346, 348, 371, 413, 423, 439, 447, 482, 546, 642, 652, 662, 668, 704, 763, 802, 821], "ζ = 1/4*": [56, 60, 103, 106, 124, 129, 139, 141, 155, 169, 194, 198, 222, 244, 246, 276, 303, 324, 334, 336, 361, 365, 408, 420, 438, 461, 476, 513, 625, 644, 657, 660, 710, 757, 814, 817], "ζ = 1/2": [86, 86, 101, 101, 119, 119, 126, 126, 178, 178, 197, 197, 244, 244, 297, 297, 323, 323, 336, 336, 370, 370, 394, 394, 459, 459, 486, 486, 609, 609, 656, 656, 735, 735, 815, 815]}}, "density_of_states": {"bin_width_cm-1": 50, "percent_of_modes": [1, 6, 15, 12, 6, 6, 9, 6, 7, 8, 1, 2, 5, 6, 3, 2, 6]}, "mean_frequency_cm-1": 361, "mean_frequency_by_element_cm-1": {"Tb": 142, "Ta": 186, "O": 459}, "debye_temperature_of_the_mean_frequency_K": 692, "widest_gap_cm-1": 0, "zero_point_energy_meV_per_atom": 67.1, "vibrational_free_energy_meV_per_atom": {"50 K": 67, "100 K": 65, "200 K": 55, "298 K": 38, "600 K": -50, "1000 K": -223}, "vibrational_entropy_J_per_K_mol_atoms": {"50 K": 1.4, "100 K": 5.3, "200 K": 13.4, "298 K": 20.3, "600 K": 35.1, "1000 K": 47.2}, "isochoric_heat_capacity_J_per_K_mol_atoms": {"50 K": 3.3, "100 K": 8.3, "200 K": 15.2, "298 K": 18.9, "600 K": 23.0, "1000 K": 24.2}, "isochoric_specific_heat_at_298_K_J_per_g_K": 0.281, "mean_on_site_force_constant_N_per_m": {"Tb": 226, "Ta": 623, "O": 235}, "rms_displacement_along_one_axis_at_298_K_Å": {"Tb": 0.062, "Ta": 0.057, "O": 0.077}, "rms_displacement_along_one_axis_at_0_K_Å": {"Tb": 0.03, "Ta": 0.027, "O": 0.054}, "rms_displacement_by_axis_at_298_K_Å": {"Tb": {"a": 0.062, "b": 0.062, "c": 0.064}, "Ta": {"a": 0.057, "b": 0.062, "c": 0.053}, "O": {"a": 0.077, "b": 0.075, "c": 0.078}}}, "structure": {"cell": {"a": 7.01, "b": 10.995, "c": 5.07, "beta": 130.61}, "sites": [["Tb", "4e", 0, 0.1313, 0.25], ["Ta", "4e", 0, 0.6017, 0.25], ["O", "8f", 0.1564, 0.2905, 0.6602], ["O", "8f", 0.2421, 0.4686, 0.21]], "relaxed_in": "r²SCAN", "starting_structure": "a calculated one from the Materials Project"}, "ground_state": {"method": "r²SCAN", "program": "our DFT code", "energy_above_hull_meV_per_atom": 0, "magnetic_order_without_4f_moments": "none"}, "notes_on_the_results": {"notes": ["The zone's boundary is listed only where a wave doubles the cell. The softest mode there has 47% of its kinetic energy on Tb and 46% on Ta, and moves the atoms mostly along a.", "The spectrum has no gap wider than 6 cm⁻¹."]}, "run_times": {"this_property": ["Our DFT code, r²SCAN single point, 21 runs (12 atoms, 96 k-points): 14 to 32 s each on 4 vCPUs (Intel Xeon), summing to 9.0 min.", "Our DFT code, r²SCAN single point, 64 runs (24 atoms, 48 k-points): 8 to 28 s each on 16 vCPUs, summing to 17 min.", "Our DFT code, r²SCAN DFPT permittivity and Born charges with their ground state (12 atoms, 75 k-points, 144-point k-mesh for the field's response in a reduced basis, 672-point k-mesh for the sum of the electric susceptibility): 5.8 min on 4 vCPUs (Intel Xeon Platinum 8488C).", "phonopy, phonon spectrum and thermal properties from given force constants (12 atoms): 8 s on 4 vCPUs (AMD EPYC).", "phonopy, phonon density of states from given force constants (12 atoms): 5 s on 4 vCPUs (AMD EPYC).", "phonopy, phonon dispersion from given force constants (12 atoms): 2 s on 4 vCPUs (AMD EPYC).", "Together these used 5.5 vCPU-hours."]}}